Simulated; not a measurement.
{"formula": "YIrP", "space_group": "P2_13", "property": "Bader charges", "method": {"name": "r²SCAN, with Bader's analysis of the density", "program": "our DFT code", "known_error": "In our tests on over 100 crystals, our DFT code's and VASP's mean charges of an element differed by 0.01 e in the median, and by about 0.3 e at most, in perchlorates, where our DFT code's match a calculation with all the electrons."}, "notes": ["A Bader charge is not an oxidation state: in a salt it's usually smaller, and in an alloy it also counts how the atoms share the space.", "Our own script averages the atoms' charges, and gives any maximum of the density on a bond between two like atoms of a non-metal or metalloid to those atoms.", "Electrons between the atoms, as in an electride, count as an atom's unless the density has a maximum there.", "The values leave out spin–orbit coupling."], "structure": {"cell": {"a": 6.118}, "sites": [["Y", "4a", 0.0856, 0.0856, 0.0856], ["Ir", "4a", 0.4275, 0.4275, 0.4275], ["P", "4a", 0.8148, 0.8148, 0.8148]], "relaxed_in": "r²SCAN", "starting_structure": "a calculated one from the Alexandria database"}, "values": {"mean_charges_e": {"Y": 1.78, "Ir": -1.14, "P": -0.63}, "mean_basin_volumes_Å3": {"Y": 15.2, "Ir": 24.8, "P": 17.2}}, "ground_state": {"method": "r²SCAN", "program": "our DFT code", "energy_above_hull_meV_per_atom": 0, "magnetic_order": "none"}, "run_times": {"this_property": ["Our DFT code, r²SCAN single point with Bader charges (12 atoms, 432 k-points): 30 s on 4 vCPUs (AMD EPYC)."]}}